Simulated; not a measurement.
{"formula": "Pu2C3", "space_group": "I-43d", "property": "altermagnetism and spin splitting", "method": {"name": "r²SCAN", "program": "dft", "known_error": "Its classing of a given order agreed with a second analysis for all 137 antiferromagnets in our tests, and r²SCAN overstated the largest splitting by 40% in the one metal that we set against photoemission (Yang et al., arXiv:2405.12575)."}, "notes": ["These values belong to the calculated collinear order, which may well not be the real one, and another order would have others.", "A mean splitting is over a k-mesh with points where symmetry allows no splitting, which in our tests made it typically 5% too low, and can hide most of a small one.", "The remaining notes are on the crystal's structure and ground state.", "A partly filled 5f shell has several states in r²SCAN, and a calculation can end in one that is up to 0.1 eV per atom above the lowest, with another gap and another ranking of the magnetic orders. In our tests, r²SCAN's volumes for metals with moments on plutonium ran from 6% too small to 10% too large.", "The moments on plutonium are the spins alone, without the orbital moment, which opposes the spin and is usually as large or larger. The real moments on plutonium, and their order, may be quite different, and in many such metals they vanish. With five 5f electrons plutonium's real moment is about 1 μB at most, and with six it is zero, so a larger spin here doesn't mean a larger real moment.", "DFT can miss strong correlation in the 5f bands of plutonium, so the real states at the Fermi level may be quite different.", "r²SCAN can give a metal moments that are too large, or that the real one lacks, and can choose the wrong order."], "caution": "The crystal's structure or ground state is in some doubt; see the notes after the results.", "values": {"is_altermagnet": true, "largest_spin_moment_within_a_sphere_μB": 4.39, "wave_type": "i", "mean_splitting_in_the_top_1_eV_of_filled_states_eV": 0.008, "mean_splitting_in_the_bottom_1_eV_of_empty_states_eV": 0.009, "largest_splitting_in_those_filled_states_eV": 0.099, "largest_spin_polarisation_of_a_current_percent": 0, "is_clearly_below_other_sorts_of_order": null, "best_other_order_less_best_altermagnet_meV_per_magnetic_atom": 14}, "structure": {"cell": {"a": 8.29}, "sites": [["Pu", "16c", 0.0519, 0.0519, 0.0519], ["C", "24d", 0.2937, 0, 0.25]], "relaxed_in": "r²SCAN", "starting_structure": "a measured one from the Crystallography Open Database"}, "ground_state": {"method": "r²SCAN", "program": "dft", "energy_above_hull_meV_per_atom": 0, "magnetic_order": "antiferromagnetic"}, "notes_on_the_results": {"notes": ["In the calculated order, spins are parallel out to 3.39 Å, and opposed in all of the Pu–Pu pairs at 3.59 Å and in all at 3.79 Å. The real crystal's pattern can be another.", "It is an altermagnet, of i-wave type. No translation or inversion takes one spin's atoms to the other's, but a fourfold rotoinversion does. So the two spins' bands are split, with a sign that changes across six surfaces through Γ. Of the orders that were searched, the best that isn't an altermagnet lies 14 meV per Pu higher. An order that alternates from cell to cell is no altermagnet. For each of the 2 distinct ways to double the cell, the one that is most like this order was also run, with no atom moved from this order's own relaxed structure. The lowest of those, which alternates across the (110) planes, lies 48 meV per Pu higher. The energy that is given for the best other order counts the lowest of the doubled cells too.", "The splittings leave out spin–orbit coupling, and are between each band and the same band of the other spin at its k-point. The largest splitting found in the top 1 eV of the filled states is 0.099 eV, between −0.21 and −0.11 eV from the Fermi level, at a point near k = (0.5, 0.28, 0). Bands are paired in order of energy, which understates a splitting where they cross. By its symmetry, a current is unpolarised in every direction. Here k is in the reciprocal axes of the conventional cell.", "The remaining notes are on the crystal's structure and ground state.", "Its volume ends 6% larger than in the measured structure from which it began, which is beyond the usual error."]}, "run_times": {"this_property": ["r²SCAN single point, 3 runs (spin-polarised): from 59 s (20 atoms, 6×6×6 k-mesh) to 6.5 min (40 atoms, 108 k-points) on 16 vCPUs (AMD EPYC), summing to 11 min."]}}